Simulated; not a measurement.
{"formula": "CuFe2S3", "space_group": "Pnma", "property": "relaxed structure and ground state", "method": {"name": "PBE0", "program": "dft", "in_general": "The crystal is relaxed with density functional theory in a plane-wave PAW code, using PBE0, a hybrid functional with a quarter of exact exchange, with spin. DFT starts from a learned potential's guess (PET-MAD or PET-OMat) where that lies near the starting structure, and from the starting structure too where the guess goes far. A few collinear magnetic orders are tried wherever a moment survives, and the relaxation keeps the starting symmetry unless such an order lowers it. All this is at 0 K, for perfectly ordered crystals, without zero-point energy, spin–orbit coupling, a Hubbard U or long-range dispersion forces. Here r²SCAN relaxes each crystal first and searches its magnetic orders. PBE0 then relaxes it again on a coarser k-mesh, and its energy is corrected to the usual mesh by the change that r²SCAN shows between the two. In HSE06, where we tested it, that leaves an error of about 2 meV per atom in an insulator, and up to 20 in a metal. Where both functionals give a crystal no moments and a gap of over 0.15 eV, and r²SCAN shows that the coarser mesh displaces its structure, that is corrected in the same way."}, "caution": "Some of these results are doubtful; see the notes after them.", "values": {"volume_Å3_per_atom": 19.27, "density_g_per_cm3": 3.9, "formation_energy_eV_per_atom": -0.663, "band_gap_eV": 2.61, "least_direct_gap_eV": 2.7, "magnetic_order": "antiferromagnetic", "net_spin_moment_μB_per_formula_unit": 0.0, "largest_atomic_spin_moment_μB": 3.56}, "structure": {"cell": {"a": 6.307, "b": 11.215, "c": 6.539}, "sites": [["Cu", "4c", 0.1271, 0.25, 0.0849], ["Fe", "8d", 0.1386, 0.0861, 0.5819], ["S", "4c", 0.2623, 0.25, 0.4137], ["S", "8d", 0.2281, 0.5859, 0.4102]], "relaxed_in": "PBE0", "starting_structure": "a measured one from the Crystallography Open Database", "before_relaxation": {"space_group": "Pnma", "cell": {"a": 6.22, "b": 11.1, "c": 6.46}, "sites": [["Cu", "4c", 0.1227, 0.25, 0.0836], ["Fe", "8d", 0.1366, 0.0871, 0.5852], ["S", "4c", 0.2577, 0.25, 0.4143], ["S", "8d", 0.233, 0.5846, 0.4116]]}}, "measured": ["Measured at an unlisted temperature: a = 6.220 Å, b = 11.100 Å and c = 6.460 Å (McCammon et al., American Mineralogist 77, 937, 1992; COD 9001495). The relaxed volume is 3.7% larger. In the measured cell, the relaxed fractional coordinates put every atom within 0.04 Å of its measured place."], "notes_on_the_results": {"notes": ["Relaxed CuFe₂S₃: space group Pnma, 24 atoms in the primitive cell, 19.27 Å³ per atom, 3.90 g/cm³", "Neighbours: Cu has 4 S (1 at 2.30, 1 at 2.31 and 2 at 2.35 Å) [CuS₄ tetrahedron, angles 103 to 113°]. Fe has 4 S (1 at 2.28, 1 at 2.30 and 2 at 2.31 Å) and 1 Fe at 2.82 Å [FeS₄ tetrahedron, angles 105 to 111°]. S1 has 2 Fe at 2.28 Å and 2 Cu at 2.30 and 2.31 Å. S2 has 3 Fe (1 at 2.30 and 2 at 2.31 Å) and 1 Cu at 2.35 Å. The shortest Cu–Fe distance is 3.73 Å and Cu–Cu 3.82 Å.", "Formation energy: −0.663 eV per atom, from fcc Cu (space group Fm-3m), ferromagnetic bcc Fe (space group Im-3m) and orthorhombic S₈ (space group Fddd).", "Magnetism: antiferromagnetic, with no net moment. Spins are parallel out to 2.82 Å, and opposed in all of the Fe–Fe pairs at 3.68 Å and in all at 3.84 Å. The moments within atomic spheres, whose radii are about 0.4 of each atom's shortest bond and so grow with it, are Fe ±3.56, S2 ±0.07 μB. r²SCAN searched the magnetic orders from 36 collinear starts, and its best with opposed spins was then relaxed in PBE0, as were parallel spins. In PBE0 it lies 244 meV per Fe below them. On PBE0's own k-mesh, which can miss the band edges, the parallel state's gap is 1.22 eV, against this one's 2.61. In r²SCAN itself, the best order with opposed spins lies 380 meV per Fe below parallel spins. The parallel state has little or no gap there.", "r²SCAN had relaxed the crystal to 18.38 Å³ per atom.", "In our tests HSE06 gave gaps of over 1 eV to several magnetic chalcogenides of V to Ni that may really be metals. So this one's gap may be false too, and its energy and structure are less sure than usual.", "Band gap (PBE0): 2.61 eV, indirect, from a point near k = (0, 0, 0.33) to the zone-boundary point k = (0.5, 0.5, 0.5). The least direct gap is 2.70 eV, at the zone-boundary point k = (0, 0.5, 0.5). On this structure r²SCAN's gap is 0.84 eV, and direct. Here k is in the reciprocal axes of the conventional cell."], "on_the_method": {"caveats": ["In our tests HSE06 gave gaps of over 1 eV to several magnetic chalcogenides of V to Ni that may really be metals. So this one's gap may be false too, and its energy and structure are less sure than usual."]}}, "run_times": {"this_calculation": ["r²SCAN single point, 4 runs (24 atoms): from 19 s (18 k-points, spin-polarised) to 29 s (24 k-points, spin-polarised) on 4 vCPUs (AMD EPYC), summing to 96 s.", "r²SCAN single point, 38 runs (spin-polarised): from 16 s (24 atoms, 90 k-points) to 2.7 min (24 atoms, 72 k-points, light settings) on 16 vCPUs, summing to 40 min.", "r²SCAN relaxation, 3 runs (24 atoms, spin-polarised): from 26 s (48 k-points, 5 steps) to 41 s (48 k-points, 6 steps) on 16 vCPUs (AMD EPYC), summing to 98 s.", "r²SCAN single point, 3 runs (24 atoms, 72 k-points, spin-polarised, light settings): 57 s to 1.8 min each on 16 vCPUs, summing to 3.7 min.", "PBE0 single point, 3 runs (24 atoms, 18 k-points, spin-polarised): 1.9 to 2.8 min each on 16 vCPUs, summing to 6.7 min.", "PBEsol+U single point, 3 runs (24 atoms, 8 k-points, spin-polarised): 10 to 17 s each on 4 vCPUs (AMD EPYC), summing to 39 s.", "PBE0 single point, 2 runs (24 atoms, 18 k-points, spin-polarised): 11 to 13 min each on 16 vCPUs (AMD EPYC).", "PBEsol+U search for the lowest filling of the orbitals (24 atoms, 8 k-points, spin-polarised, light settings): 1.7 min on 4 vCPUs (AMD EPYC).", "PBE0 relaxation, 2 runs (24 atoms, 18 k-points, spin-polarised, 5 steps): 3.9 to 5.9 min each on 16 vCPUs (AMD EPYC).", "r²SCAN single point with band energies, 3 runs (24 atoms, 90 k-points, spin-polarised): from 22 s (bands at 11 k-points) to 1.8 min (bands at 103 k-points) on 16 vCPUs, summing to 2.7 min.", "PBE0 single point with band energies (24 atoms, 18 k-points, bands at 4 k-points, spin-polarised): 88 s on 16 vCPUs (AMD EPYC).", "Together these used 24 vCPU-hours."]}}